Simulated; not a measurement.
{"formula": "MnTe2", "space_group": "P-3m1", "property": "band gap", "method": {"name": "HSE06, without phonons or spin–orbit coupling", "program": "dft", "known_error": "In our tests HSE06 left no gap in two magnets that are measured to have one of about 1 eV or more."}, "notes": ["The calculation keeps the crystal's symmetry, so it could miss a gap that needs orbitals or charges to order, or atoms to pair.", "The remaining notes are on the crystal's structure and ground state.", "r²SCAN+rVV10 can give a metal moments that are too large, or that the real one lacks, and can choose the wrong order.", "r²SCAN's large moments on Mn made several metals' volumes over 5% too large in our tests."], "values": {"band_gap_eV": 0.0}, "structure": {"cell": {"a": 3.916, "c": 5.943}, "sites": [["Mn", "1a", 0, 0, 0], ["Te", "2d", "1/3", "2/3", 0.253]], "relaxed_in": "r²SCAN+rVV10", "starting_structure": "a calculated one from the Alexandria database"}, "ground_state": {"method": "r²SCAN+rVV10", "program": "dft", "energy_above_hull_meV_per_atom": 0, "band_gap_eV": 0.0, "band_gap_with_spin_orbit_eV": 0.0, "magnetic_order": "ferromagnetic"}, "notes_on_the_results": {"notes": ["Neither spin has a gap at the Fermi level in HSE06."]}, "run_times": {"this_property": ["HSE06 single point with band energies, 2 runs (3 atoms, 240 k-points, bands at 4 k-points, spin-polarised): 30 to 32 s each on 16 vCPUs (AMD EPYC).", "PBEsol+U single point, 2 runs (3 atoms, 36 k-points, spin-polarised): 4 s each on 4 vCPUs (Intel Xeon).", "PBEsol+U search for the lowest filling of the orbitals (3 atoms, 36 k-points, spin-polarised, light settings): 3 s on 4 vCPUs (Intel Xeon).", "Together these used 17 vCPU-minutes."]}}